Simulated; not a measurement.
{"formula": "Cs3Pb2CuCl9", "space_group": "P-3m1", "property": "band gap", "method": {"name": "HSE06, without phonons or spin–orbit coupling", "program": "The DFT code, with its own PAW data", "known_error": "In our tests on 44 magnetic insulators of 3d metals, HSE06 missed the measured gap, mostly an edge of absorption, by 0.7 eV on average, and was usually too wide."}, "notes": ["Spin–orbit coupling, which is left out, may narrow or close this gap.", "In our tests on 186 insulators with lead, it took 0.3 eV off the gap in the median, and up to 1.4.", "HSE06 with spin–orbit coupling isn't set up here for magnets.", "The remaining notes are on the crystal's structure and ground state.", "r²SCAN binds monovalent Cu in halides too weakly against divalent Cu and the metal, by 0.3 to 0.5 eV for each Cu atom in our tests against measurement. So it makes the real CuCl, CuBr and CuI unstable, and halides with less Cu too stable.", "Without a U, r²SCAN+rVV10 can turn an insulating oxide or halide with moments into a metal.", "r²SCAN+rVV10 can give a metal moments that are too large, or that the real one lacks, and can choose the wrong order."], "caution": "The crystal's structure or ground state is in some doubt; see the notes after the results.", "values": {"band_gap_eV": 1.21, "gap_type": null, "least_direct_gap_eV": null, "band_gap_with_spin_orbit_eV": null, "sizes_of_the_largest_moments_within_atomic_spheres_μB": {"Cu": 0.66}}, "structure": {"cell": {"a": 7.551, "c": 9.242}, "sites": [["Cs", "1a", 0, 0, 0], ["Cs", "2d", "1/3", "2/3", 0.3352], ["Pb", "2d", "1/3", "2/3", 0.8097], ["Cu", "1b", 0, 0, 0.5], ["Cl", "3e", 0.5, 0, 0], ["Cl", "6i", 0.1518, 0.8482, 0.6519]], "relaxed_in": "r²SCAN+rVV10", "starting_structure": "a calculated one from the Alexandria database"}, "ground_state": {"method": "r²SCAN+rVV10", "program": "dft", "energy_above_hull_meV_per_atom": 24, "band_gap_eV": 0.0, "band_gap_with_spin_orbit_eV": 0.0, "magnetic_order": "antiferromagnetic"}, "notes_on_the_results": {"notes": ["The band edges were sought over the whole zone, but the least direct gap wasn't.", "HSE06's state is the lowest that the DFT code found in a search among other orbitals, spin states and valences, in the ground state's cell and magnetic order.", "It lies 19 meV per atom below the state that HSE06 reaches without a search, which has no gap.", "Its orbitals appear to be complex ones, which carry currents even without spin–orbit coupling, since the DFT code gave up the symmetry between k and −k for them.", "Exact exchange can favour those in a structure that is held symmetric, whereas a distortion might favour real orbitals, with another gap.", "The search can miss a lower state, and doesn't try orders of the charges or orbitals that need a larger cell.", "The gap is from a k-mesh of 9 points, and changes by under 1% on one of 32.", "The structure was relaxed as a metal's, since r²SCAN+rVV10 leaves it no gap.", "The remaining notes are on the crystal's structure and ground state.", "The Cu ions lie on a symmetry axis and, by a rough count from the net moment, may have their d level partly filled. Uniform strains that split it led to no clearly lower state, but no run started from a Jahn–Teller distortion that alternates from ion to ion. So r²SCAN+rVV10 could have missed a gap that needs such a distortion, or an order of the orbitals or charges.", "The ground state's Fermi level lies about 0.3 eV below a gap of about 2.6 eV, with 2 holes between them for every 30 atoms."]}, "run_times": {"this_property": ["HSE06 single point (30 atoms, 9 k-points, spin-polarised): 23 s on 16 vCPUs (Intel Xeon).", "HSE06 search for a lower state of the electrons (30 atoms, 9 k-points, spin-polarised): 8.7 min on 16 vCPUs (Intel Xeon).", "HSE06 single point with a search for the band edges (30 atoms, 9 k-points, spin-polarised): 3.2 min on 16 vCPUs (Intel Xeon).", "HSE06 single point with a search for the band edges, on a denser k-mesh (30 atoms, 32 k-points, spin-polarised): 8.1 min on 16 vCPUs (Intel Xeon).", "Together these used 5.4 vCPU-hours."]}}